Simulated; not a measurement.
{"material": "amorphous SiO₂/largely crystalline HfO₂ with an oxide layer of 50% Dy and 50% W", "family": "dipole layers between amorphous silica and largely crystalline hafnia", "design": {"dopant": "Dy", "codopant": "W", "share": 50}, "added_cations_1e14_per_cm2": {"Dy": 3.63, "W": 3.63}, "method": "Learned potentials made this structure. NEP89 quenched the two films, and PET-MAD relaxed them, and then, with every mass set to 25 u, melted the middle of the stack at 5000 K, held it at 3200 K for 4.5 ps, cooled it to 1400 K in 9 ps and then to 100 K, and relaxed it. r²SCAN in our DFT code at 500 eV (PAW, Γ point, dipole correction) then relaxed it for up to 12 steps, towards 0.12 eV/Å. Atoms tagged 0 stayed where the potentials put them, and those tagged 2 moved as one body. The undoped stacks' and crystalline oxides' values were calculated beforehand in our DFT code, with the same PAW files. A threshold shift is the vacuum step of a blank, which is the same stack with a layer of HfO₂, less this stack's. The learned potential is poor for open 4f shells, so it melted Y in place of Dy, and only the DFT relaxation tells the two apart. There Dy is trivalent, with its 4f electrons held in the core, so their levels are left out of the gap.", "check_against_measurements": "This method missed its check: for six elements, differences between mean shifts were 0.32 V off, where 0.25 was allowed and predicting no change gives 0.44. That supports a large change's direction, and not its size. The other quantities are unchecked. Measured with Dy alone, in other stacks: about −0.25 V from a 1 nm cap, of which an unknown share reached the interface (Van Elshocht et al., Journal of Vacuum Science and Technology B 27, 209, 2009). No measured shift was compared for W.", "limits": "There is no silicon channel, gate metal or fixed charge, and the layer was put at the interface by hand. The potentials have no explicit long-range electrostatics. PET-MAD's energies favour large dipoles more than r²SCAN's do, so it probably exaggerates differences between layers. The slab's free faces can set its gap. The melt's height is fixed by an assumed volume for each oxide, which the added thickness mostly repeats.", "note": "This is one small glass. Its step scatters from glass to glass by 0.6 to 1.2 V, depending on the layer, so only the mean of many is a prediction. A state's shares are as our DFT code divides it among the atoms, and another division would give other shares.", "caution": "Some of these results are doubtful; see the notes after them.", "zero_of_the_shifts": "The blank only adds HfO₂ to HfO₂, which should shift nothing, yet its vacuum step lies 0.26 ± 0.05 V from that of the stack with no layer, for an unknown cause. So the zero of these shifts is unsure by about that much, and those from the blank were mostly more negative than the measured ones.", "threshold_shift_of_all_cells_V": {"mean": -0.297, "standard_error": 0.073, "cells": 128, "mean_from_the_stack_with_no_layer": -0.032}, "r2SCAN": {"vacuum_step_hafnia_less_silica_eV": -1.347, "slab_gap_eV": 3.152, "highest_filled_state_shares": {"O": 0.96, "Si": 0.0, "Hf": 0.04, "Dy": 0.0, "W": 0.0}, "lowest_empty_state_shares": {"O": 0.38, "Si": 0.02, "Hf": 0.02, "Dy": 0.01, "W": 0.58}, "threshold_shift_V": -0.068, "largest_force_left_eV_per_angstrom": 0.307, "dopants": {"Dy": {"effective_coordination_number": 5.14, "oxygen_bond_angstrom": 2.246, "share_of_its_oxygens_on_Si": 0.37, "share_of_its_oxygens_on_Hf": 0.32}, "W": {"effective_coordination_number": 4.09, "oxygen_bond_angstrom": 1.817, "share_of_its_oxygens_on_Si": 0.12, "share_of_its_oxygens_on_Hf": 0.41}}, "Si_O_Si_bridges": 44, "oxygens_on_one_Si": 8, "O_O_bonds": 0}, "structure_from_the_learned_potentials": {"cell_angstrom": [10.5, 10.5, 30.0], "elements": "O O O O O Si Si O Si Si Si O Si Si O O O Si O Si Si O O Si Si Si O O O O O Si O O O O O O O O Si O O O Si O O O O O O O O Si O O O Si Si O Si Si Si O Si O Si O O O O O Hf O O O Hf O Hf O O O O O O O Hf O O O Hf Hf O O O O Hf O O O O O O Hf Hf O Hf O Hf O O Hf O O Hf Hf O O Hf O Hf O Hf O Hf O Hf O O Hf O Hf O O Hf O O O O O O O Hf Hf Dy O Dy O O O O W O O O Dy O O O O O W O W W O Dy O O O", "tags": "10101100000011110010110100110001001100111010000101011100101101001011011021122222121211221221222121211111111222211122211221121112221212122121121111111111111111111111111111", "positions_angstrom": [[10.108, 7.571, 10.923], [6.463, 9.793, 5.28], [8.382, 6.202, 12.254], [7.145, 3.904, 5.661], [6.188, 4.782, 12.421], [9.366, 0.84, 9.072], [5.062, 9.721, 6.118], [4.737, 3.018, 6.204], [2.286, 0.317, 6.198], [1.471, 7.931, 7.467], [6.609, 5.971, 8.553], [3.157, 4.156, 7.934], [3.31, 6.528, 10.813], [9.792, 6.023, 11.442], [1.192, 8.237, 9.012], [4.418, 5.329, 10.762], [5.326, 6.929, 8.179], [5.747, 4.28, 6.396], [3.638, 8.013, 10.129], [3.699, 2.698, 7.394], [0.441, 8.807, 10.307], [4.856, 2.692, 11.194], [3.79, 0.089, 5.562], [4.733, 4.179, 11.92], [8.681, 3.822, 6.229], [6.807, 9.943, 8.548], [10.004, 10.091, 9.925], [4.496, 9.456, 12.022], [4.597, 8.189, 6.008], [6.177, 4.528, 7.947], [0.676, 4.201, 8.573], [3.851, 2.024, 10.097], [8.748, 3.639, 7.849], [8.982, 10.395, 5.341], [0.413, 5.483, 12.412], [6.901, 5.982, 10.112], [1.889, 9.407, 6.91], [8.011, 6.479, 7.833], [9.716, 2.265, 9.783], [7.728, 0.705, 9.029], [2.146, 4.308, 9.199], [4.516, 2.015, 8.613], [3.467, 9.548, 15.745], [9.978, 0.842, 7.557], [9.97, 1.032, 5.941], [5.452, 10.163, 7.657], [8.366, 7.775, 5.518], [2.517, 2.994, 10.124], [2.732, 6.909, 7.215], [1.69, 9.328, 11.286], [0.962, 0.732, 5.334], [3.038, 6.872, 12.372], [3.461, 0.442, 10.283], [3.264, 9.444, 10.861], [9.45, 2.54, 5.582], [2.49, 1.681, 7.071], [6.106, 7.503, 12.071], [7.912, 9.303, 5.859], [6.092, 9.061, 11.579], [6.375, 9.242, 9.988], [9.066, 6.73, 6.573], [6.882, 6.075, 11.719], [4.341, 6.862, 6.869], [4.889, 5.607, 5.964], [4.848, 10.334, 16.149], [9.337, 5.275, 5.891], [9.727, 3.777, 9.15], [7.076, 9.951, 12.526], [0.046, 7.358, 6.903], [2.146, 5.751, 9.96], [9.428, 4.928, 10.249], [7.828, 9.237, 7.493], [9.525, 9.357, 23.18], [6.782, 5.805, 20.358], [3.883, 3.957, 18.954], [0.137, 0.607, 22.9], [6.856, 7.606, 24.271], [5.705, 2.357, 24.71], [4.265, 2.355, 23.19], [2.897, 9.348, 24.652], [7.886, 6.232, 16.245], [0.452, 5.857, 24.716], [1.501, 2.404, 20.903], [5.705, 5.86, 24.71], [5.546, 9.295, 17.238], [9.24, 2.168, 20.955], [6.857, 4.107, 24.276], [2.895, 5.851, 24.664], [4.834, 1.395, 16.513], [0.138, 4.105, 22.903], [9.522, 2.357, 23.183], [2.672, 7.542, 20.545], [2.86, 0.605, 22.705], [5.385, 4.105, 22.894], [2.896, 2.347, 24.669], [1.139, 7.51, 18.935], [9.523, 5.857, 23.179], [4.029, 2.408, 21.044], [0.453, 2.354, 24.72], [5.806, 6.631, 17.864], [6.352, 0.66, 19.084], [9.207, 9.428, 21.019], [5.833, 7.467, 15.041], [5.167, 2.279, 19.335], [10.498, 9.231, 19.364], [6.72, 2.503, 20.642], [9.246, 0.06, 16.734], [5.386, 7.603, 22.885], [4.268, 5.853, 23.19], [2.862, 7.593, 22.704], [8.144, 2.36, 24.648], [7.85, 7.446, 20.633], [0.98, 0.592, 19.24], [1.408, 5.865, 20.778], [1.605, 7.602, 24.289], [1.603, 4.102, 24.296], [8.113, 4.107, 22.691], [9.118, 4.045, 19.056], [10.474, 5.797, 19.305], [8.113, 0.611, 22.691], [6.854, 0.607, 24.273], [3.144, 5.966, 17.556], [2.483, 0.583, 20.652], [8.144, 9.357, 24.641], [2.628, 4.198, 20.612], [0.288, 9.398, 17.207], [7.831, 0.538, 20.486], [2.86, 4.094, 22.712], [0.454, 9.354, 24.717], [4.27, 9.353, 23.182], [3.812, 0.671, 19.117], [1.605, 0.603, 24.291], [8.97, 0.274, 18.765], [0.141, 7.607, 22.895], [7.845, 4.17, 20.59], [5.705, 9.357, 24.703], [8.145, 5.861, 24.643], [1.465, 9.241, 20.816], [8.115, 7.605, 22.688], [6.703, 9.078, 20.384], [3.896, 5.878, 21.038], [5.383, 0.607, 22.888], [0.07, 2.394, 19.424], [5.046, 9.527, 19.273], [6.333, 2.921, 15.908], [7.472, 1.001, 16.048], [3.998, 8.144, 13.993], [3.584, 8.215, 18.824], [9.138, 0.043, 14.508], [2.494, 7.054, 15.049], [4.013, 9.374, 21.084], [10.075, 3.856, 16.404], [7.054, 2.044, 13.724], [3.664, 4.136, 13.089], [6.108, 3.654, 18.02], [2.216, 8.041, 16.982], [4.799, 4.616, 15.988], [8.474, 3.735, 15.706], [10.225, 2.166, 17.206], [9.114, 7.529, 19.109], [9.284, 5.788, 21.063], [6.839, 7.546, 16.495], [5.716, 10.13, 14.719], [4.691, 5.133, 17.667], [7.395, 0.405, 14.182], [8.061, 8.904, 16.484], [2.0, 5.314, 13.766], [1.172, 4.058, 19.06], [10.393, 5.452, 17.168], [0.734, 3.85, 15.092]]}, "structure_after_r2SCAN": {"cell_angstrom": [10.5, 10.5, 30.0], "elements": "O O O O O Si Si O Si Si Si O Si Si O O O Si O Si Si O O Si Si Si O O O O O Si O O O O O O O O Si O O O Si O O O O O O O O Si O O O Si Si O Si Si Si O Si O Si O O O O O Hf O O O Hf O Hf O O O O O O O Hf O O O Hf Hf O O O O Hf O O O O O O Hf Hf O Hf O Hf O O Hf O O Hf Hf O O Hf O Hf O Hf O Hf O Hf O O Hf O Hf O O Hf O O O O O O O Hf Hf Dy O Dy O O O O W O O O Dy O O O O O W O W W O Dy O O O", "tags": "10101100000011110010110100110001001100111010000101011100101101001011011021122222121211221221222121211111111222211122211221121112221212122121121111111111111111111111111111", "positions_angstrom": [[10.096, 7.528, 10.912], [6.463, 9.793, 5.28], [8.362, 6.2, 12.251], [7.145, 3.904, 5.661], [6.209, 4.708, 12.352], [9.364, 0.827, 9.072], [5.062, 9.721, 6.118], [4.737, 3.018, 6.204], [2.286, 0.317, 6.198], [1.471, 7.931, 7.467], [6.609, 5.971, 8.553], [3.157, 4.156, 7.934], [3.298, 6.463, 10.787], [9.766, 5.987, 11.436], [1.186, 8.235, 9.01], [4.415, 5.268, 10.712], [5.326, 6.929, 8.179], [5.747, 4.28, 6.396], [3.604, 7.955, 10.109], [3.699, 2.698, 7.394], [0.412, 8.776, 10.303], [4.866, 2.62, 11.153], [3.79, 0.089, 5.562], [4.757, 4.11, 11.862], [8.681, 3.822, 6.229], [6.807, 9.943, 8.548], [9.983, 10.065, 9.917], [4.426, 9.38, 11.987], [4.597, 8.189, 6.008], [6.177, 4.528, 7.947], [0.676, 4.201, 8.573], [3.832, 1.97, 10.08], [8.748, 3.639, 7.849], [8.982, 10.395, 5.341], [0.364, 5.394, 12.398], [6.91, 5.984, 10.101], [1.889, 9.407, 6.91], [8.011, 6.479, 7.833], [9.727, 2.251, 9.776], [7.724, 0.698, 9.044], [2.143, 4.273, 9.192], [4.516, 2.015, 8.613], [3.296, 9.311, 15.715], [9.978, 0.842, 7.557], [9.97, 1.032, 5.941], [5.452, 10.163, 7.657], [8.366, 7.775, 5.518], [2.502, 2.949, 10.105], [2.732, 6.909, 7.215], [1.656, 9.283, 11.289], [0.962, 0.732, 5.334], [2.984, 6.757, 12.334], [3.429, 0.388, 10.242], [3.215, 9.39, 10.824], [9.45, 2.54, 5.582], [2.49, 1.681, 7.071], [6.041, 7.439, 12.038], [7.912, 9.303, 5.859], [5.999, 8.981, 11.516], [6.345, 9.193, 9.949], [9.066, 6.73, 6.573], [6.871, 6.038, 11.705], [4.341, 6.862, 6.869], [4.889, 5.607, 5.964], [4.725, 9.993, 16.153], [9.337, 5.275, 5.891], [9.728, 3.763, 9.144], [6.953, 9.889, 12.459], [0.046, 7.358, 6.903], [2.126, 5.71, 9.944], [9.396, 4.908, 10.236], [7.828, 9.237, 7.493], [9.195, 8.566, 22.862], [6.406, 5.036, 20.154], [3.697, 3.225, 18.66], [-0.192, -0.184, 22.583], [6.526, 6.816, 23.953], [5.375, 1.566, 24.392], [3.935, 1.564, 22.873], [2.567, 8.558, 24.335], [7.466, 5.478, 16.138], [0.123, 5.067, 24.398], [1.189, 1.704, 20.493], [5.375, 5.07, 24.392], [5.38, 8.725, 17.02], [8.936, 1.434, 20.642], [6.527, 3.317, 23.958], [2.566, 5.061, 24.346], [4.873, 1.006, 16.729], [-0.192, 3.314, 22.586], [9.192, 1.566, 22.865], [2.343, 6.778, 20.252], [2.53, -0.185, 22.387], [5.055, 3.314, 22.576], [2.566, 1.557, 24.351], [0.862, 6.801, 18.698], [9.194, 5.066, 22.861], [3.706, 1.588, 20.686], [0.123, 1.564, 24.402], [5.655, 6.257, 17.881], [6.117, -0.157, 18.884], [8.926, 8.653, 20.726], [5.644, 6.995, 14.876], [4.945, 1.48, 18.975], [10.222, 8.491, 19.13], [6.411, 1.675, 20.429], [9.192, -0.48, 16.483], [5.056, 6.812, 22.567], [3.938, 5.062, 22.872], [2.533, 6.802, 22.387], [7.814, 1.57, 24.33], [7.523, 6.635, 20.336], [0.78, -0.213, 18.962], [1.1, 4.978, 20.36], [1.275, 6.812, 23.972], [1.273, 3.311, 23.978], [7.783, 3.316, 22.373], [8.896, 3.291, 18.689], [10.132, 5.096, 18.975], [7.783, -0.18, 22.373], [6.524, -0.183, 23.956], [3.058, 5.366, 17.394], [2.264, -0.18, 20.33], [7.814, 8.567, 24.323], [2.371, 3.392, 20.258], [0.067, 8.702, 16.973], [7.566, -0.204, 20.246], [2.53, 3.304, 22.394], [0.124, 8.564, 24.399], [3.94, 8.563, 22.864], [3.589, -0.168, 18.804], [1.275, -0.188, 23.974], [8.792, -0.327, 18.539], [-0.189, 6.817, 22.578], [7.473, 3.36, 20.157], [5.375, 8.566, 24.386], [7.815, 5.07, 24.325], [1.171, 8.481, 20.576], [7.785, 6.814, 22.371], [6.432, 8.304, 20.232], [3.586, 5.106, 20.681], [5.053, -0.184, 22.571], [-0.243, 1.542, 19.078], [4.846, 8.703, 19.053], [6.758, 2.726, 16.109], [7.388, 0.572, 16.059], [3.93, 7.983, 13.936], [3.303, 7.5, 18.601], [8.964, -0.31, 14.366], [2.487, 6.746, 14.947], [3.709, 8.606, 20.798], [10.442, 3.261, 16.412], [6.924, 1.876, 13.866], [3.692, 4.035, 13.024], [6.161, 3.128, 18.23], [2.02, 7.616, 16.816], [4.946, 4.09, 16.112], [8.885, 3.131, 15.577], [10.216, 1.341, 16.921], [8.81, 6.78, 18.804], [8.935, 5.006, 20.719], [6.645, 6.985, 16.33], [5.552, 9.882, 14.679], [4.586, 4.633, 17.734], [7.225, 0.188, 14.168], [7.9, 8.274, 16.238], [1.974, 5.06, 13.703], [0.874, 3.208, 18.368], [10.297, 5.004, 16.893], [1.15, 3.376, 15.148]]}, "notes_on_the_results": {"known_limit": "Where our DFT code holds a lanthanide's 4f shell in the core, it uses pslibrary's PAW files with an added f projector. That projector was set by agreement with VASP, so a repeat in VASP isn't wholly independent. "}, "run_times": ["melt and quench of 2 cells with the learned potential PET-MAD, 64 runs (170 atoms): 2,054 to 5,430 s each on 4 vCPUs (AMD EPYC, Intel Xeon).", "r²SCAN relaxation in our DFT code, 128 runs (170 atoms): 115 to 960 s each on 16 vCPUs (AMD EPYC, Intel Xeon).", "HSE06 single point in our DFT code, 4 runs (170 atoms): 704 to 1,156 s each on 16 vCPUs (AMD EPYC, Intel Xeon)."]}